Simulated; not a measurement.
{"formula": "Ti2BiS", "space_group": "R3m", "property": "relaxed structure and formation energy", "method": {"name": "r²SCAN", "program": "our DFT code", "known_error": "On compounds other than oxides and halides in our tests, it missed measured formation enthalpies by 0.06 eV per atom and volumes by 1.6% on average. Its competing phases and elements may have used any of our builds. Put on one zero, their energies agreed within 0.13 meV per atom in nine of ten, but about one magnetic run in fifty ended in another state."}, "notes": ["A learned potential took the relaxation's first steps, and DFT finished it. No distortion of lower symmetry was looked for, except any that an order of spins or orbitals brings, so the crystal may be unstable against one.", "The values with spin–orbit coupling rest on a further run, with no atom moved. All the others leave it out. In our tests on six compounds, our DFT code and VASP differed by 0.01 eV per atom on average in the coupling's effect on the formation energy.", "The hull is built from a list of measured and predicted phases of these elements, in the same method. Most of those were relaxed by a learned potential and then loosely by DFT, which in a few left the potential's cell as it was.", "In our tests the cohesive energies of 22 transition metals missed by 0.4 eV per atom on average, and a compound carries its elements' errors in proportion.", "Without spin–orbit coupling, which lowers free atoms of Tl, Pb, Bi and Po, the cohesive energy is too high.", "The states at the Fermi level are averaged over about 0.1 eV.", "A label such as Ti1 counts that element's sites, in the structure's order.", "Our list of phases has no other structure of this formula, so none was compared."], "values": {"formation_energy_eV_per_atom": -0.837, "energy_above_hull_meV_per_atom": 107, "cohesive_energy_eV_per_atom": 4.49, "band_gap_eV": 0.0, "states_at_fermi_level_per_eV_per_atom": 0.76, "unenhanced_sommerfeld_coefficient_mJ_per_K2_per_mol_of_atoms": 1.79, "density_g_per_cm3": 7.53, "volume_Å3_per_atom": 18.56, "magnetic_order": "none", "formation_energy_with_spin_orbit_eV_per_atom": -0.822, "band_gap_with_spin_orbit_eV": 0.0, "states_at_fermi_level_with_spin_orbit_per_eV_per_atom": 0.77, "dimensions_of_bonding": 3, "is_polar": true, "nearest_neighbours_Å": {"Ti–S": 2.4, "Ti–Bi": 2.92}, "neighbours": {"Ti1": "3 S at 2.40 Å, 3 Bi at 2.92 Å and 3 Ti at 3.21 Å", "Ti2": "3 S at 2.42 Å, 3 Bi at 2.96 Å and 3 Ti at 3.21 Å", "Bi": "6 Ti (3 at 2.92 and 3 at 2.96 Å)", "S": "6 Ti (3 at 2.40 and 3 at 2.42 Å) [STi₆ octahedron, angles 83 to 97°]"}, "shortest_distances_of_other_pairs_Å": {"Bi–Bi": 3.61}, "lowest_mixture_of_other_formulas": [{"formula": "TiS", "space_group": "P-6m2", "share_of_atoms": 0.5, "formation_energy_eV_per_atom": -1.651, "structure_is_from": "the Materials Project"}, {"formula": "Ti8Bi9", "space_group": "P4/nmm", "share_of_atoms": 0.327, "formation_energy_eV_per_atom": -0.227, "structure_is_from": "the Materials Project"}, {"formula": "Ti5Bi4", "space_group": "I4/m", "share_of_atoms": 0.173, "formation_energy_eV_per_atom": -0.259, "structure_is_from": "Alexandria"}], "energy_above_that_mixture_meV_per_atom": 107}, "structure": {"cell": {"a": 3.605, "c": 19.785}, "sites": [["Ti", "3a", 0, 0, 0], ["Ti", "3a", 0, 0, 0.21], ["Bi", "3a", 0, 0, 0.437], ["S", "3a", 0, 0, 0.606]], "relaxed_in": "r²SCAN", "before_relaxation": {"source": "a calculated one from the Alexandria database", "space_group": "R3m", "cell": {"a": 3.608, "c": 20.001}, "sites": [["Ti", "3a", 0, 0, 0], ["Ti", "3a", 0, 0, 0.211], ["Bi", "3a", 0, 0, 0.4376], ["S", "3a", 0, 0, 0.6063]]}}, "notes_on_the_results": {"notes": ["Through its 3 S, each Ti shares edges with 3 Ti, and corners with 9 Ti (Ti–S–Ti 96 to 179°). That count leaves out Bi.", "The formation energy is relative to ω-Ti (lower in r²SCAN than its usual form), rhombohedral Bi and orthorhombic S₈.", "No lower state came from starting with parallel or opposed spins."]}, "run_times": {"relaxation_and_ground_state": ["The learned potential PET-MAD, first guess at the structure, which DFT may not use (4 atoms): 15 s on 4 vCPUs (Intel Xeon).", "Our DFT code, r²SCAN single point, 9 runs: from 6 s to 24 s (both of those: 4 atoms, 500 k-points, spin-polarised, light settings) on 4 vCPUs, summing to 2.1 min.", "Our DFT code, r²SCAN single point, 2 runs (8 atoms, 250 k-points, spin-polarised, light settings): 13 to 28 s each on 16 vCPUs (Intel Xeon).", "Our DFT code, r²SCAN relaxation (4 atoms, 578 k-points, 5 steps): 21 s on 4 vCPUs (Intel Xeon).", "Our DFT code, r²SCAN relaxation (4 atoms, 2,916 k-points, 5 steps): 17 s on 16 vCPUs (Intel Xeon).", "Our DFT code, r²SCAN single point with band energies (4 atoms, 722 k-points, bands at 300 k-points): 26 s on 4 vCPUs (Intel Xeon).", "Our DFT code, r²SCAN single point with density of states (4 atoms, 2,048 k-points): 33 s on 4 vCPUs (Intel Xeon).", "Our DFT code, r²SCAN+SOC single point with density of states (4 atoms, 2,048 k-points): 22 s on 16 vCPUs (Intel Xeon).", "Together these used 36 vCPU-minutes."]}}